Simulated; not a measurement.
{"formula": "Ca6Cu3N5", "space_group": "P4_2mc", "property": "relaxed structure and formation energy", "method": {"name": "r²SCAN", "program": "dft", "known_error": "On compounds other than oxides and halides in our tests, it missed measured formation enthalpies by 0.06 eV per atom and volumes by 1.6% on average. Its competing phases and elements may have used any of our builds. Put on one zero, their energies agreed within 0.13 meV per atom in nine of ten, but about one magnetic run in fifty ended in another state."}, "notes": ["A learned potential took the relaxation's first steps, and DFT finished it. No distortion of lower symmetry was looked for, except any that an order of spins or orbitals brings, so the crystal may be unstable against one.", "The hull is built from a list of measured and predicted phases of these elements, in the same method. Most of those were relaxed by a learned potential and then loosely by DFT, which in a few left the potential's cell as it was.", "In our tests the cohesive energies of 22 transition metals missed by 0.4 eV per atom on average, and a compound carries its elements' errors in proportion.", "A label such as Ca1 counts that element's sites, in the structure's order.", "The formation energy is relative to fcc Ca, fcc Cu and N₂ molecules.", "Our list of phases has no other structure of this formula, so none was compared.", "The gap in r²SCAN is typically 20 to 30% too narrow, by our tests."], "values": {"formation_energy_eV_per_atom": -0.756, "energy_above_hull_meV_per_atom": 12, "cohesive_energy_eV_per_atom": 4.19, "band_gap_eV": 1.13, "gap_is_direct": false, "least_direct_gap_eV": 1.22, "density_g_per_cm3": 3.6, "volume_Å3_per_atom": 16.5, "magnetic_order": "none", "dimensions_of_bonding": 3, "is_polar": true, "nearest_neighbours_Å": {"Cu–N": 1.81, "Ca–N": 2.3}, "neighbours": {"Ca1": "4 N (2 at 2.40 and 2 at 2.53 Å) [CaN₄ tetrahedron, angles 88 to 119°]", "Ca2": "5 N (2 at 2.30, 1 at 2.58 and 2 at 2.74 Å, the nearest two 169° apart) [CaN₅ trigonal bipyramid]", "Ca3": "4 N (1 at 2.48, 2 at 2.50 and 1 at 2.76 Å) [CaN₄, with angles of 77 to 129°]", "Cu1": "2 N at 1.81 Å (175° apart)", "Cu2": "2 N at 1.84 and 1.87 Å (180° apart) and 1 Cu at 2.37 Å", "N1": "2 Cu at 1.87 Å (79° apart) and 5 Ca (1 at 2.58 and 4 at 2.76 Å)", "N2 and N3": "1 Cu at 1.81 to 1.84 Å and 5 Ca at 2.30 to 2.74 Å"}, "shortest_distances_of_other_pairs_Å": {"Ca–Cu": 2.94, "Ca–Ca": 3.26}, "lowest_mixture_of_other_formulas": [{"formula": "Ca5Cu2N4", "space_group": "P4/ncc", "share_of_atoms": 0.786, "formation_energy_eV_per_atom": -0.798, "structure_is_from": "the Materials Project"}, {"formula": "CaCuN", "space_group": "P4_2/mmc", "share_of_atoms": 0.214, "formation_energy_eV_per_atom": -0.658, "structure_is_from": "Alexandria"}], "energy_above_that_mixture_meV_per_atom": 12}, "structure": {"cell": {"a": 8.186, "c": 6.893}, "sites": [["Ca", "2a", 0, 0, 0], ["Ca", "2c", 0, 0.5, 0.0285], ["Ca", "8f", 0.2663, 0.3007, 0.7223], ["Cu", "2b", 0.5, 0.5, 0.4834], ["Cu", "4d", 0.3555, 0, 0.9435], ["N", "2c", 0, 0.5, 0.6535], ["N", "4d", 0.215, 0, 0.7359], ["N", "4e", 0.2795, 0.5, 0.9958]], "relaxed_in": "r²SCAN", "before_relaxation": {"source": "a guess, made by putting other elements into another crystal's structure, and relaxing or resizing it with learned potentials", "space_group": "P4_2mc", "cell": {"a": 8.16, "c": 6.913}, "sites": [["Ca", "2a", 0, 0, 0], ["Ca", "2c", 0, 0.5, 0.0308], ["Ca", "8f", 0.2633, 0.3016, 0.7208], ["Cu", "2b", 0.5, 0.5, 0.4852], ["Cu", "4d", 0.3563, 0, 0.9421], ["N", "2c", 0, 0.5, 0.6545], ["N", "4d", 0.2152, 0, 0.7352], ["N", "4e", 0.2796, 0.5, 0.9951]]}}, "notes_on_the_results": {"notes": ["Through its 4 N, Ca1 shares edges with 2 Ca, and corners with 12 Ca (Ca–N–Ca 96 to 166°). Through its 5 N, Ca2 shares edges with 8 Ca, and corners with 4 Ca (Ca–N–Ca 106 to 166°). Through its 4 N, Ca3 shares edges with 3 Ca, and corners with 10 Ca (Ca–N–Ca 89 to 170°). That count leaves out Cu.", "The relaxed crystal is itself among the listed phases, one built by analogy with a form of Sr₆Cu₃N₅.", "No moments survive from a start with parallel spins.", "The band gap is indirect, from M to Γ. The least direct gap lies at Γ."]}, "run_times": {"relaxation_and_ground_state": ["The learned potential PET-MAD, first guess at the structure, which DFT may not use (28 atoms): 14 s on 4 vCPUs (AMD EPYC).", "r²SCAN single point, 2 runs (28 atoms): 38 s (24 k-points, spin-polarised) and 45 s (96 k-points) on 4 vCPUs (AMD EPYC).", "r²SCAN relaxation (28 atoms, 24 k-points, 5 steps): 15 s on 16 vCPUs (AMD EPYC).", "r²SCAN single point with band energies (28 atoms, 24 k-points, bands at 34 k-points): 23 s on 16 vCPUs (AMD EPYC).", "r²SCAN single point with band energies (28 atoms, 24 k-points, bands at 11 k-points): 36 s on 4 vCPUs (AMD EPYC).", "Together these used 19 vCPU-minutes."]}}